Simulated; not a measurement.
{"formula": "RhPd2Al4", "space_group": "Cmmm", "property": "optical response and colour of a metal", "method": {"name": "r²SCAN", "program": "dft", "known_error": "In our tests on 21 metals, its reflectance near 633 nm missed the measured one by 4 percentage points in the median, but by 19 to 28 in copper, TiN and AuAl₂, and in an earlier test by 38 in VN."}, "notes": ["The spectrum is that of independent particles, without local fields or spin–orbit coupling. The free electrons' damping isn't calculated, but taken as 0.1 eV. The transitions between bands are smeared by 0.1 eV, and their lifetimes, which would smooth peaks and dips, are left out.", "A reflectance is a flat surface's at normal incidence, and the colour is that of its mirror reflection in daylight. They and ε are means over polarisations. The film is free-standing and has that mean ε, and the sunlight is AM1.5G. The sphere is far smaller than the wavelength, and a value for a range is a mean over photon energy. The dip is the lowest clear local minimum from 390 to 750 nm, and its place is only rough.", "The lowest plasmon is taken as the first energy at which ε₁ rises through zero with an ε₂ under 2, or under 5 if that zero is sharp. The strongest peak of energy loss can lie far higher. Over 8 eV ε₁ often grazes zero, so the plasmon can be many eV wide, and another zero could have counted. Its energy hasn't been tested against measurement."], "values": {"unscreened_plasma_energy_of_free_electrons_eV": 5.49, "least_unscreened_plasma_energy_over_polarisations_eV": 4.98, "polarisation_of_plasmon_and_onset": "along a", "lowest_plasmon_eV": 17.87, "interband_onset_eV": null, "reflectance_percent": {"450 nm": 40, "550 nm": 58, "633 nm": 62, "650 nm": 63}, "permittivity_at_633_nm": {"ε1": -6.2, "ε2": 12}, "dip_in_reflectance": {"wavelength_nm": 390, "reflectance_percent": 28}, "interband_ε2": {"0.5 eV": 62, "0.75 eV": 37, "1 eV": 24, "1.25 eV": 18, "1.5 eV": 16, "2 eV": 11, "3 eV": 5.6, "5 eV": 7.3}, "plasmonic_quality_−ε1/ε2_at_633_nm": 0.51, "colour_CIELAB": {"L*": 81, "a*": -3, "b*": 17, "C*": 18}, "sunlight_absorbed_by_an_opaque_piece_percent": 38, "daylight_through_a_10_nm_film_percent": 37, "width_of_hyperbolic_range_eV": 0.0, "absorption_of_a_small_sphere_in_water_um2_per_um3": {"400 to 700 nm": 29, "700 to 1350 nm": 6.1}, "mean_interband_ε2_from_800_to_2500_nm": 29}, "structure": {"cell": {"a": 6.003, "b": 8.42, "c": 4.203}, "sites": [["Rh", "2a", 0, 0, 0], ["Pd", "4j", 0, 0.2413, 0.5], ["Al", "4e", 0.25, 0.25, 0], ["Al", "4h", 0.2677, 0, 0.5]], "relaxed_in": "r²SCAN", "starting_structure": "a calculated one from the Alexandria database"}, "ground_state": {"method": "r²SCAN", "program": "dft", "energy_above_hull_meV_per_atom": 56, "magnetic_order": "none"}, "notes_on_the_results": {"notes": ["The free electrons' plasma energy is 5.49 eV (5.9 along a, 5.0 along b and 5.6 along c). The plasmon is given for light polarised along a, where the crystal conducts best. That polarisation's ε₁ first rises through zero at 3.02 eV, but with an ε₂ of 4.1 that is too damped to count as a plasmon. With such a loss a zero counts only if its width is under a fifth of its energy, and this one's width is 0.84 eV. The lowest zero that is sharp, or has little loss, is the plasmon at 17.87 eV.", "Up to 8 eV, the mean ε₂ of the transitions between bands has a local peak of 10 at 4.1 eV. For light polarised along a, the ε₂ of the transitions between bands is already over 1 at 0.3 eV, the lowest energy that is looked at, so no onset is given. A clear window, in which it stays under 1 just above the plasmon, is looked for only where the plasmon lies under 5 eV.", "At 633 nm, by axis, ε is −11 + 8.3i along a, 2.2 + 16i along b and −9.7 + 12i along c. Depending on the polarisation, it reflects 73% along a, 48% along b and 65% along c, a contrast of 26 points by the unrounded values.", "Between 0.5 and 5 eV, a small sphere of it in water absorbs with its most prominent peak at 2.77 eV, where its cross-section for each volume is 42 μm² per μm³ and ε is −2.3 + 4.8i for the polarisation that absorbs most. By 5 eV that cross-section has risen further, to 59. The sphere's plasmon needs ε₁ near −3.5 and a small ε₂.", "From 5.40 eV to 6.50 eV, ε₁ is negative for one polarisation and positive for another, and that is the widest of several such stretches. But to count as hyperbolic it has to be larger in size than ε₂ in both, and no such range is 0.05 eV wide. Within that stretch it comes nearest at 5.72 eV, where ε is −0.96 + 7.0i along a, 0.29 + 6.3i along b and 1.0 + 7.4i along c."]}, "run_times": {"this_property": ["r²SCAN single point with independent-particle optics (7 atoms, 576 k-points, 288-point k-mesh for the optics, 82 bands, k·p interpolation between the k-points): 59 s on 4 vCPUs (AMD EPYC)."]}}